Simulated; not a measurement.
{"what": "The least recoil energy that knocks F off a surface, as in sputtering and in the ion step of plasma atomic layer etching", "surface": "bare Mo(110), then modified (added F: 18 in the cell, or 21.5 per nm²)", "kick": "It's given to the F atom, along the outward normal.", "series": "Other records change the material, its ending, the modifier, its coverage, the kicked atoms or the angle.", "method": "Born–Oppenheimer molecular dynamics in plane-wave PAW DFT, with r²SCAN in VASP, a cutoff of 400 eV and no dipole correction. It has a shifted 2×2 mesh, Gaussian smearing of 0.2 eV, whose free energy it follows, and the PAW files F and Mo.", "search": "The kicked atoms are given one common velocity, and the rest start still, at 0 K. Velocity Verlet moves them on VASP's forces, with no thermostat and a time step that keeps each move under about 0.1 Å. As bonds stretch, the electrons are solved again from spin-polarised starts, and a lower state is taken. A trial near the threshold then goes back to about where that state became the lower. The energy that it still gains is added to the outward motion of the kicked atoms and their ligands. A trial ends once the leading atom has turned back, or has come clear, with whatever it carries, by 2.5 Å more than the covalent radii's sum and at least 4 Å, or by 0.8 Å less once it's over the whole slab and pulled by under 0.2 eV/Å. One that does neither in 1.6 ps or 700 steps, or that nears the slab's next image, counts as not leaving. One that is clear counts as leaving if it has energy to spare. That is its kinetic energy along the normal, less the binding that remains and the numerical drift of the total energy, of which a hot molecule, or one with atoms that weren't kicked, is charged only its rise's share. The binding comes from the slab and the fragment calculated apart, each neutral and as it stands. Kicks are tried until one that takes it off and one that doesn't lie within 6%. That assumes that a stronger kick never does less, which can fail where the atom runs into others or can take them with it. Where that seemed likely, a weaker kick was tried too.", "limits": "This is one site and one direction, and counts only the first flight. What leaves is taken to be neutral, and the electrons stay in their lowest state that was found. Their total spin is free to change, which a real flight may be too quick for, and would then cost more. There are no vibrations, which would spread the threshold, and no spin–orbit coupling, which would lower it for a heavy open-shell atom. It isn't the ion energy at which sputtering begins, since an ion passes on only part of its energy, and that has to be turned outwards.", "check_against_measurements": "Three thresholds in r²SCAN were checked against electron-beam damage. A threshold's largest part is the energy to free an atom, which was checked by 24 elements' cohesive energies, without zero-point or spin–orbit terms. In r²SCAN those are a mean of 0.36 eV (6%) off, and the differences between elements 0.51 eV (25%), of which 94% have the right sign. The three thresholds meet the marks that were set beforehand, but those differences miss theirs, of 20%, so a comparison between elemental solids is rough. Its bonds to other elements weren't checked.", "slab": "Mo₆₀F₁₈, over 84 Å². The slab was cut from the bulk crystal, with 5 atomic layers. The lowest 2 are held at the bulk's places. The modified layer is the lowest, in r²SCAN+rVV10 in our DFT code, of those that learned potentials proposed after 20,977 trial structures. A plasma leaves a layer that is less ordered, and often thicker. Its lattice is r²SCAN+rVV10's, from our DFT code. Its free atoms were relaxed in r²SCAN in VASP, to a largest force of 0.03 eV/Å.", "threshold_in_r²SCAN": {"eV": 5.59, "between_eV": [5.445, 5.745], "found": "where the spare energy vanishes, by interpolation", "the_F_leaves_just_above_it_as": "F", "ratio_to_the_frozen_removal_energy": 1.06}, "the_kicked_atoms": {"about": "In r²SCAN, before the kick. Bonds are judged by distance, up to 1.25 times the covalent radii's sum, but none is counted between a compound's cations, and only one for an H on a non-metal. Bader's charges scatter by about 0.1 e between like atoms.", "kicked_mass_Da": 19.0, "depth_of_the_F_under_the_highest_atom_Å": 0.0, "bonds_to_the_rest_Å": {"F–Mo": [1.85]}, "Bader_charges_e": {"the_kicked_F": -0.49, "mean_of_the_atoms_that_hold_it": {"Mo": 2.67}}, "the_slab's_moment_μB": 0.65}, "frozen_removal_energy": {"about": "The energy to take the kicked atoms far away with every atom frozen, theirs and the slab's, as single points on the r²SCAN structure. The slab and the free atoms are each neutral, and each the lowest that a few starting spins led to. The other methods start from r²SCAN's electronic states, and only rVV10 has long-range dispersion. Nothing relaxes, so it's more than a desorption energy.", "eV": {"r²SCAN": 5.26, "r²SCAN+rVV10": 5.3, "PBEsol": 5.92, "RPBE": 5.17}, "the_methods": "agree that it costs energy", "spread_eV": 0.75, "spread_%_of_r²SCAN's": 14.2, "moments_in_r²SCAN_μB": {"free F": 1, "the slab that is left": 1.62}, "note": "The slab that is left has 1.5 μB in PBEsol and 1.6 μB in RPBE."}, "trials_in_r²SCAN": [{"kick_eV": 4.628, "outcome": "the F turned back", "after_fs": 69, "steps_calculated": 27, "highest_rise_Å": 1.51, "drift_of_the_total_energy_%_of_the_kick": 1.7}, {"kick_eV": 5.445, "outcome": "F comes clear, but would fall back", "after_fs": 62, "steps_calculated": 27, "highest_rise_Å": 2.27, "kinetic_energy_along_the_normal_eV": 0.41, "binding_that_remains_eV": 0.55, "spare_eV": -0.16, "drift_of_the_total_energy_%_of_the_kick": 0.4}, {"kick_eV": 5.745, "outcome": "F leaves", "after_fs": 57, "steps_calculated": 27, "highest_rise_Å": 2.38, "kinetic_energy_along_the_normal_eV": 0.72, "binding_that_remains_eV": 0.51, "spare_eV": 0.18, "drift_of_the_total_energy_%_of_the_kick": 0.6}, {"kick_eV": 7.658, "outcome": "F leaves", "after_fs": 41, "steps_calculated": 29, "highest_rise_Å": 2.59, "kinetic_energy_along_the_normal_eV": 2.61, "binding_that_remains_eV": 0.48, "spare_eV": 2.2, "drift_of_the_total_energy_%_of_the_kick": -1.0}], "the_slowest_flight_that_left": {"about": "In r²SCAN, after the kick of 5.745 eV. The rise, the kinetic energy and the pull are along the normal, for the centre of mass of the kicked atoms with any ligands that hung on them, less any that have broken away. Their moment is that within the PAW spheres, which hold only part of it.", "columns": ["fs", "rise_Å", "kinetic_energy_eV", "the_cell's_potential_energy_eV", "pull_back_eV_per_Å", "moment_μB"], "rows": [[7.48, 0.53, 3.97, 1.78, 4.18, 0.03], [17.17, 1.06, 2.12, 3.55, 2.73, 0.27], [30.45, 1.58, 1.16, 4.45, 1.09, 0.45], [44.56, 2.02, 0.84, 4.65, 0.3, 0.54]], "hardest_pull_eV_per_Å": 4.37, "at_a_rise_of_Å": 0.44, "as_F_comes_clear": {"angle_from_the_normal_deg": 4, "kinetic_energy_of_its_sideways_motion_eV": 0.0, "kinetic_energy_of_the_slab_eV": 0.49, "largest_move_of_an_atom_of_the_slab_Å": 0.26}}, "least_energy_of_a_particle_that_could_give_the_kick": {"about": "By the kinematics of one elastic head-on collision, from the r²SCAN threshold. They hold only for one direct hit from behind the atom, as by an electron that has crossed a thin foil, and aren't thresholds for a plasma's ions.", "an_ion_eV": {"He": 9.72, "Ne": 5.59, "Ar": 6.39, "Kr": 9.27, "Xe": 12.6}, "an_electron_keV": 46.3}, "tests_of_the_method": {"The frozen removal energy in r²SCAN on a shifted 4×4 mesh": {"eV": 5.24, "difference_eV": -0.02, "difference_%": -0.4}}, "structure": {"about": "In Å, with atoms counted from 0.", "cell": [[10.428, 0.0, 0.0], [-3.792, 8.044, 0.0], [0.0, 0.0, 28.7]], "symbols": ["Mo", "Mo", "Mo", "Mo", "Mo", "Mo", "Mo", "Mo", "Mo", "Mo", "Mo", "Mo", "Mo", "Mo", "Mo", "Mo", "Mo", "Mo", "Mo", "Mo", "Mo", "Mo", "Mo", "Mo", "Mo", "Mo", "Mo", "Mo", "Mo", "Mo", "Mo", "Mo", "Mo", "Mo", "Mo", "Mo", "Mo", "Mo", "Mo", "Mo", "Mo", "Mo", "Mo", "Mo", "Mo", "Mo", "Mo", "Mo", "Mo", "Mo", "Mo", "Mo", "Mo", "Mo", "Mo", "Mo", "Mo", "Mo", "Mo", "Mo", "F", "F", "F", "F", "F", "F", "F", "F", "F", "F", "F", "F", "F", "F", "F", "F", "F", "F"], "positions": [[-0.474, 4.692, 2.0], [0.0, 7.373, 2.0], [1.422, 0.67, 2.0], [1.896, 3.352, 2.0], [2.37, 6.033, 2.0], [4.266, 2.011, 2.0], [4.74, 4.692, 2.0], [5.214, 7.373, 2.0], [6.636, 0.67, 2.0], [7.11, 3.352, 2.0], [-2.844, 6.033, 2.0], [-0.948, 2.011, 2.0], [0.948, 5.362, 4.223], [5.214, 0.0, 4.223], [2.844, 1.341, 4.223], [3.318, 4.022, 4.223], [3.792, 6.703, 4.223], [5.688, 2.681, 4.223], [6.162, 5.362, 4.223], [0.0, 0.0, 4.223], [8.058, 1.341, 4.223], [-1.896, 4.022, 4.223], [-1.422, 6.703, 4.223], [0.474, 2.681, 4.223], [2.37, 6.039, 6.424], [6.619, 0.676, 6.458], [4.267, 2.013, 6.437], [4.755, 4.69, 6.426], [5.223, 7.357, 6.454], [7.109, 3.365, 6.465], [-2.834, 6.04, 6.468], [1.419, 0.691, 6.448], [-0.954, 1.991, 6.449], [-0.465, 4.687, 6.421], [-0.001, 7.371, 6.456], [1.893, 3.354, 6.46], [3.773, 6.692, 8.62], [8.077, 1.354, 8.663], [5.708, 2.67, 8.685], [6.16, 5.331, 8.744], [0.008, -0.009, 8.76], [-1.884, 3.993, 8.674], [-1.4, 6.695, 8.653], [2.838, 1.307, 8.702], [0.463, 2.719, 8.721], [0.94, 5.36, 8.68], [5.239, -0.01, 8.677], [3.302, 4.028, 8.631], [5.051, 7.294, 10.862], [-1.044, 1.925, 10.928], [7.268, 3.354, 10.925], [-2.659, 5.953, 10.895], [1.416, 0.672, 10.716], [-0.551, 4.807, 10.828], [-0.258, 4.44, 14.946], [4.162, 2.007, 10.804], [2.117, 3.359, 10.957], [2.373, 5.967, 10.83], [6.713, 0.633, 10.839], [4.734, 4.642, 10.775], [-2.718, 1.968, 12.415], [0.709, 2.234, 12.112], [5.467, 5.877, 12.286], [-2.094, 7.386, 12.27], [4.572, -2.109, 14.653], [2.223, 4.72, 12.496], [4.305, -1.682, 11.706], [-2.865, 4.65, 12.511], [-0.402, 4.352, 12.895], [-0.132, 4.477, 16.789], [-1.335, 2.939, 14.857], [-0.76, 0.393, 12.339], [5.084, 0.723, 12.095], [-1.788, 5.529, 14.983], [3.064, 2.292, 12.505], [1.263, 3.348, 14.816], [3.303, 7.264, 12.33], [5.459, 3.28, 12.159]], "held_atoms": [0, 1, 2, 3, 4, 5, 6, 7, 8, 9, 10, 11, 12, 13, 14, 15, 16, 17, 18, 19, 20, 21, 22, 23], "kicked_atoms": [69], "direction_of_the_kick": [0, 0, 1], "moves_of_over_0.2_Å_by_the_end_of_the_trial_at_5.745_eV": {"F 64": [0.02, 0.05, 0.23], "F 68": [0.01, 0.01, 0.26], "F 69": [-0.08, -0.03, 2.38], "F 70": [0.01, -0.06, 0.22], "F 75": [0.0, -0.02, 0.24]}}, "run_times": ["r²SCAN relaxation in VASP, 2 runs (78 atoms): 3,259 to 4,038 s each on 32 vCPUs (AMD EPYC).", "single point in VASP (r²SCAN), 7 runs (77 to 78 atoms): 1,024 to 11,027 s each on 32 vCPUs (AMD EPYC, Intel Xeon).", "single points of a free atom or molecule in VASP, in several spin states (r²SCAN) (1 atoms): 45 s on 16 vCPUs (AMD EPYC).", "a leg of a r²SCAN trajectory in VASP, 10 runs (78 atoms): 4,301 to 14,231 s each on 32 vCPUs (AMD EPYC, Intel Xeon).", "single points in VASP (r²SCAN, r²SCAN+rVV10, PBEsol, RPBE), 2 runs (77 to 78 atoms): 1,865 to 3,036 s each on 32 vCPUs (AMD EPYC, Intel Xeon).", "single points of a free atom or molecule in VASP, in several spin states (r²SCAN, r²SCAN+rVV10, PBEsol, RPBE) (1 atoms): 59 s on 16 vCPUs (AMD EPYC).", "r²SCAN single point in VASP, with Bader's charges by critic2 (78 atoms): 1,180 s on 32 vCPUs (AMD EPYC)."]}